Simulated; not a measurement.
{"formula": "SrMg2Au4Zn", "space_group": "R-3m", "property": "optical response and colour of a metal", "method": {"name": "r²SCAN", "program": "dft", "known_error": "In our tests on 21 metals, its reflectance near 633 nm missed the measured one by 4 percentage points in the median, but by 19 to 28 in copper, TiN and AuAl₂, and in an earlier test by 38 in VN."}, "notes": ["The spectrum is that of independent particles, without local fields or spin–orbit coupling. The free electrons' damping isn't calculated, but taken as 0.1 eV. The transitions between bands are smeared by 0.1 eV, and their lifetimes, which would smooth peaks and dips, are left out.", "A reflectance is a flat surface's at normal incidence, and the colour is that of its mirror reflection in daylight. They and ε are means over polarisations. The film is free-standing and has that mean ε, and the sunlight is AM1.5G. The sphere is far smaller than the wavelength, and a value for a range is a mean over photon energy. The dip is the lowest clear local minimum from 390 to 750 nm, and its place is only rough.", "r²SCAN puts the filled d bands of Au too high, so any transitions from them begin too low, in a true metal by some tenths of an eV.", "The lowest plasmon is taken as the first energy at which ε₁ rises through zero with an ε₂ under 2, or under 5 if that zero is sharp."], "values": {"unscreened_plasma_energy_of_free_electrons_eV": 4.92, "least_unscreened_plasma_energy_over_polarisations_eV": 3.39, "polarisation_of_plasmon_and_onset": "across c", "lowest_plasmon_eV": null, "interband_onset_eV": null, "reflectance_percent": {"450 nm": 73, "550 nm": 64, "633 nm": 67, "650 nm": 68}, "permittivity_at_633_nm": {"ε1": -10, "ε2": 25}, "dip_in_reflectance": {"wavelength_nm": 530, "reflectance_percent": 64}, "interband_ε2": {"0.5 eV": 66, "0.75 eV": 37, "1 eV": 25, "1.25 eV": 39, "1.5 eV": 30, "2 eV": 24, "3 eV": 7.4, "5 eV": 2.9}, "plasmonic_quality_−ε1/ε2_at_633_nm": 0.41, "colour_CIELAB": {"L*": 85, "a*": 3, "b*": -6, "C*": 6}, "sunlight_absorbed_by_an_opaque_piece_percent": 30, "daylight_through_a_10_nm_film_percent": 19, "width_of_hyperbolic_range_eV": 0.0, "absorption_of_a_small_sphere_in_water_um2_per_um3": {"400 to 700 nm": 14, "700 to 1350 nm": 3.4}, "mean_interband_ε2_from_800_to_2500_nm": 37}, "structure": {"cell": {"a": 4.534, "c": 27.756}, "sites": [["Sr", "3a", 0, 0, 0], ["Mg", "6c", 0, 0, 0.2347], ["Au", "6c", 0, 0, 0.1338], ["Au", "6c", 0, 0, 0.4045], ["Zn", "3b", 0, 0, 0.5]], "relaxed_in": "r²SCAN", "starting_structure": "a calculated one from the Alexandria database"}, "ground_state": {"method": "r²SCAN", "program": "dft", "energy_above_hull_meV_per_atom": 72, "magnetic_order": "none"}, "notes_on_the_results": {"notes": ["The free electrons' plasma energy is 4.92 eV (5.5 across c and 3.4 along c). The plasmon is given for light polarised across c, where the crystal conducts best. That polarisation's ε₁ first rises through zero at 7.33 eV, but with an ε₂ of 2.2 that is too damped to count as a plasmon. With such a loss a zero counts only if its width is under a fifth of its energy, and this one's width is 4.53 eV. That polarisation has no plasmon up to 22 eV. By axis, the lowest plasmons are: none under 8 eV (a zero at 7.33 eV is too damped) across c and 7.59 eV (a zero at 0.48 eV is too damped) along c.", "Up to 8 eV, the mean ε₂ of the transitions between bands has local peaks of 41 at 1.3 eV and 4.4 at 5.6 eV. For light polarised across c, the ε₂ of the transitions between bands is already over 1 at 0.3 eV, the lowest energy that is looked at, so no onset is given.", "At 633 nm, depending on the polarisation, it reflects 66% across c and 70% along c, a contrast of 4 points.", "Between 0.5 and 5 eV, a small sphere of it in water absorbs with its most prominent peak at 4.11 eV, where its cross-section for each volume is 165 μm² per μm³ and ε is −3.1 + 2.6i for the polarisation that absorbs most. The sphere's plasmon needs ε₁ near −3.5 and a small ε₂.", "From 0.48 eV to 1.84 eV, ε₁ is negative for one polarisation and positive for another, and that is the widest of several such stretches. But to count as hyperbolic it has to be larger in size than ε₂ in both, and no such range is 0.05 eV wide. Within that stretch it comes nearest at 1.00 eV, where ε is −24 + 30i across c and 17 + 23i along c."]}, "run_times": {"this_property": ["r²SCAN single point with independent-particle optics (8 atoms, 400 k-points, 114 bands, k·p interpolation between the k-points): 75 s on 4 vCPUs (Intel Xeon)."]}}